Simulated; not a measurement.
{"reaction": "[Cu(triaz)]2 → 2 Cu(triaz)", "what": "Splitting the dimer of (1,3-diisopropyltriazenido)copper, in the gas", "ligands": {"triaz": "1,3-diisopropyltriazenido"}, "about": "Each species is calculated as one uncharged molecule in vacuum, in its lowest form found, whatever its form in a real solid, liquid or vapour. Molecules are chosen to fill series, and some have never been made.", "series": ["Splitting the dimer of M(triaz), in the gas", "Splitting the dimer of CuZ, in the gas"], "method": {"program": "The DFT code, in Gaussian basis sets, with all electrons and scalar relativity (X2C).", "structures": "Shapes, conformers and spins were searched with the learned potential OrbMol-v2. The lowest few of each spin were then relaxed in PBE0-D3(BJ), which also gave the harmonic vibrations. That used x2c-TZVPPall on C and H, and the energies' basis on other atoms.", "energies": "Single points on those structures, each with a search for lower electronic states, in x2c-TZVPPall (quadruple zeta from K on) with added diffuse functions, and with no counterpoise correction. Open shells are unrestricted, and so is a singlet where that lowers it. Each species has the spin that is lowest in ωB97M-V, which is the main method. ωB97M(2) is a double hybrid. Its second-order term can fail badly for a partly filled d shell, above all in the first row.", "thermal_terms": "An ideal gas at 1 bar, of rigid rotors with PBE0-D3(BJ)'s unscaled harmonic vibrations. The entropy of modes under about 100 cm⁻¹ is damped by Grimme's formula. Only one conformer counts, so entropies and free energies of floppy molecules are rough. All the methods share these terms, and the spin–orbit shift.", "charges_and_bond_orders": "Intrinsic charges and spin populations come from the DFT code's own form of intrinsic atomic orbitals, and bond orders are Wiberg–Mayer indices in similar orbitals.", "spin_orbit_coupling": "Only degenerate radicals' first-order lowering is counted, from their PBE0 orbitals, or for a free atom from the DFT code's built-in PBE atom."}, "check_against_measurements": "This reaction counts as unchecked, as the check had too few cases like it. On 20 measured enthalpies of splitting dimers (halides of Li, Na, K, Al, Ga, In, Sn and Fe, and Al2Me6), ωB97M-V is off by a mean of 5 kJ/mol (3.1%), and passes the marks that were set beforehand.", "check_of_the_search": "Of 139 random reactions that were searched again, with 2.5 times the effort and other random starts, 0 of 263 species and 2 of 32 saddles came out over 4 kJ/mol lower. The largest fall in a barrier was 41 kJ/mol (13%). The reaction enthalpies moved by a mean of 0.1 kJ/mol (0.04%). That leaves out 1 whose repeat hadn't ended.", "doubts": ["Some of these results are doubtful; see the notes after them."], "products_less_reactants": {"enthalpy_at_298_K_kJ_per_mol": {"ωB97M-V": 402.5, "PBE0-D3(BJ)": 417.2, "r²SCAN-D4": 464.4, "ωB97M(2)": 454.9}, "agreement": "The 4 values agree on its sign. They span 62 kJ/mol, or 15% of ωB97M-V's.", "its_parts_kJ_per_mol": {"ωB97M-V electronic energy": 412.0, "spin–orbit shift": 0.0, "PBE0-D3(BJ) zero-point energy": -11.3, "heating to 298 K": 1.8}, "PBE0-D3(BJ)_entropy_at_298_K_J_per_mol_K": 232, "ωB97M-V_Gibbs_energy_at_1_bar_kJ_per_mol": {"298 K": 333, "500 K": 286, "700 K": 239}, "D3(BJ)_dispersion's_part_of_PBE0's_value_kJ_per_mol": 32.9}, "ceilings_on_the_rate": {"method": "A rough ceiling, as no path was searched: the equilibrium constant, times the rate at which the two products would rejoin if every collision of hard spheres 5 Å across did so, and at most kT/h. A barrier to rejoining, a change of spin or the need to line up makes the real rate lower, perhaps by powers of ten. It's the forward rate alone, in the high-pressure limit, so a small molecule at a reactor's pressure can be far slower, and a surface far faster. The rates aren't checked against measurements, and an error of 10 kJ/mol changes one 8-fold at 300 °C. The methods share their entropies, whose error can be tenfold too, and isn't in the spread.", "200 °C": {"log10_of_the_rate_per_s": {"ωB97M-V": -23.0, "PBE0-D3(BJ)": -24.6, "r²SCAN-D4": -29.8, "ωB97M(2)": -28.7}, "spread_across_methods_in_powers_of_ten": 6.8, "in_ωB97M-V": {"set_by": "the products' parting", "ΔH_kJ_per_mol": 401, "log10_of_the_prefactor_of_exp(−ΔH/RT)_per_s": 21.3}}, "300 °C": {"log10_of_the_rate_per_s": {"ωB97M-V": -15.2, "PBE0-D3(BJ)": -16.6, "r²SCAN-D4": -20.9, "ωB97M(2)": -20.0}, "spread_across_methods_in_powers_of_ten": 5.6, "in_ωB97M-V": {"set_by": "the products' parting", "ΔH_kJ_per_mol": 400, "log10_of_the_prefactor_of_exp(−ΔH/RT)_per_s": 21.2}}, "400 °C": {"log10_of_the_rate_per_s": {"ωB97M-V": -9.8, "PBE0-D3(BJ)": -11.0, "r²SCAN-D4": -14.6, "ωB97M(2)": -13.9}, "spread_across_methods_in_powers_of_ten": 4.8, "in_ωB97M-V": {"set_by": "the products' parting", "ΔH_kJ_per_mol": 398, "log10_of_the_prefactor_of_exp(−ΔH/RT)_per_s": 21.1}}}, "species": [{"species": "[Cu(triaz)]2", "name": "(1,3-diisopropyltriazenido)copper dimer", "formula": "C12H28Cu2N6", "spin": "singlet", "spins_tried": ["singlet", "quintet"], "starts_relaxed": {"by the learned potential": 118, "by DFT, until clearly higher": 3}, "in_PBE0-D3(BJ)": {"bonds_to_the_centre": [{"ligand": "triaz", "count": 2, "binds": "bridging", "distances_Å": {"Cu–N": [1.879, 1.879]}, "sum_of_those_bonds'_orders": 0.84, "ligand's_intrinsic_charge_e": -0.5}], "angles_degrees": {"N–Cu–N": [173]}, "distance_between_the_centres_Å": 2.441, "bond_order_between_the_centres": 0.1, "centre's_charge_e": {"intrinsic": 0.5, "Bader": 0.53}, "dipole_moment_D": 0.0, "highest_filled_level_eV": -5.52, "orbital_gap_eV": 4.5, "zero_point_energy_kJ_per_mol": 1078.8, "entropy_at_298_K_J_per_mol_K": 705, "strongest_harmonic_infrared_bands_[cm⁻¹,km/mol]": [[1182, 180], [1512, 1109], [3036, 135], [3115, 305], [3134, 173]], "atoms_Å": "Cu 0.000 0.000 0.000; C 1.499 -4.899 -0.006; C 0.077 -4.431 -0.271; C -0.897 -5.011 0.740; N 0.018 -2.974 -0.230; N -0.251 -2.443 -1.362; N -0.302 -1.168 -1.441; C -0.646 -0.683 -2.773; C -2.011 -0.015 -2.743; C 0.429 0.271 -3.265; H 1.833 -4.561 0.980; H 2.185 -4.495 -0.752; H 1.561 -5.988 -0.028; H -0.222 -4.734 -1.279; H -0.637 -4.683 1.752; H -0.868 -6.102 0.725; H -1.917 -4.685 0.532; H -0.686 -1.556 -3.430; H -2.284 0.358 -3.732; H -2.005 0.833 -2.052; H -2.778 -0.715 -2.411; H 1.401 -0.222 -3.301; H 0.190 0.645 -4.262; H 0.511 1.132 -2.595; Cu 0.333 -2.007 1.350; C -0.976 2.963 1.095; C 0.351 2.426 1.603; C 1.515 2.943 0.772; N 0.334 0.967 1.576; N 0.582 0.436 2.713; N 0.615 -0.840 2.795; C 0.877 -1.327 4.145; C 2.099 -2.230 4.135; C -0.346 -2.053 4.680; H -1.151 2.637 0.064; H -1.803 2.602 1.707; H -0.982 4.055 1.106; H 0.490 2.725 2.645; H 1.419 2.611 -0.266; H 1.541 4.035 0.776; H 2.464 2.569 1.159; H 1.078 -0.450 4.768; H 2.313 -2.605 5.137; H 1.931 -3.093 3.483; H 2.976 -1.695 3.767; H -1.211 -1.389 4.705; H -0.166 -2.429 5.690; H -0.593 -2.906 4.041"}}, {"species": "Cu(triaz)", "name": "(1,3-diisopropyltriazenido)copper", "formula": "C6H14CuN3", "spin": "singlet", "spins_tried": ["singlet", "triplet"], "starts_relaxed": {"by the learned potential": 38, "by DFT, until clearly higher": 5}, "in_PBE0-D3(BJ)": {"bonds_to_the_centre": [{"ligand": "triaz", "count": 1, "binds": "by 2 of its 2 possible donor atoms", "distances_Å": {"Cu–N": [2.017, 2.017]}, "sum_of_those_bonds'_orders": 0.72, "ligand's_intrinsic_charge_e": -0.51}], "angles_degrees": {"N–Cu–N": [64]}, "centre's_charge_e": {"intrinsic": 0.51, "Bader": 0.54}, "dipole_moment_D": 1.75, "highest_filled_level_eV": -5.66, "orbital_gap_eV": 3.85, "zero_point_energy_kJ_per_mol": 533.8, "entropy_at_298_K_J_per_mol_K": 468, "strongest_harmonic_infrared_bands_[cm⁻¹,km/mol]": [[1344, 89], [1436, 726], [3041, 92], [3120, 124], [3132, 105]], "atoms_Å": "Cu 0.000 0.000 0.000; C 1.041 -3.747 -0.556; C 0.515 -3.227 0.771; C 1.626 -3.122 1.805; N -0.101 -1.931 0.575; N -1.320 -1.807 0.946; N -1.762 -0.621 0.760; C -3.146 -0.375 1.111; C -3.955 -0.080 -0.143; C -3.224 0.772 2.105; H 1.523 -4.719 -0.431; H 1.778 -3.053 -0.968; H 0.232 -3.851 -1.280; H -0.260 -3.905 1.144; H 2.112 -4.088 1.957; H 2.384 -2.408 1.473; H 1.232 -2.777 2.762; H -3.532 -1.287 1.580; H -3.551 0.799 -0.653; H -4.999 0.121 0.104; H -3.917 -0.922 -0.835; H -4.261 0.985 2.375; H -2.670 0.536 3.015; H -2.794 1.677 1.670"}}], "notes_on_the_results": {"doubts": ["Without the double hybrid the functionals' values of the reaction energy still span 62 kJ/mol, and no CCSD(T) decides between them."], "remarks": ["The dimer is bridged by 2 triaz."]}, "run_times": ["search over shapes, conformers and spins, with the learned potential OrbMol-v2, 2 runs (24 to 48 atoms): 171 to 1,734 s each on 4 vCPUs (AMD EPYC).", "PBE0-D3(BJ) relaxations and vibrations, in the DFT code (48 atoms): 143 s on one H200.", "single points in four functionals, with PBE0's charges and bond orders, in the DFT code (48 atoms): 515 s on 32 vCPUs (AMD EPYC).", "PBE0-D3(BJ) relaxations and vibrations, in the DFT code (24 atoms): 1,118 s on 8 vCPUs (AMD EPYC).", "single points in four functionals, with PBE0's charges and bond orders, in the DFT code (24 atoms): 875 s on 8 vCPUs (AMD EPYC)."]}